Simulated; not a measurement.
{"formula": "MoSiP3O11", "space_group": "R-3c", "property": "altermagnetism and spin splitting", "method": {"name": "r²SCAN+U (U = 2.7 eV on Mo)", "program": "dft", "known_error": "Its classing of a given order agreed with a second analysis for all 137 antiferromagnets in our tests, so it is as sure as the calculated order and structure."}, "notes": ["These values belong to the calculated collinear order, which may well not be the real one, and another order would have others.", "The remaining notes are on the crystal's structure and ground state.", "The gap in r²SCAN+U may be too narrow, but a U on Mo or W can also open a gap in a crystal that is really a metal.", "r²SCAN+U can choose the wrong magnetic order, or give one to a crystal that really has none."], "caution": "The crystal's structure or ground state is in some doubt; see the notes after the results.", "structure": {"cell": {"a": 8.463, "c": 40.173}, "sites": [["Mo", "12c", 0, 0, 0.1593], ["Si", "12c", 0, 0, 0.0395], ["P", "36f", 0.0044, 0.3007, 0.214], ["O", "6b", 0, 0, 0], ["O", "18e", 0.218, 0, 0.25], ["O", "36f", 0.0438, 0.1983, 0.553], ["O", "36f", 0.0736, 0.2228, 0.8728], ["O", "36f", 0.0945, 0.2329, 0.1905]], "relaxed_in": "r²SCAN+U (U = 2.7 eV on Mo)", "starting_structure": "a measured one from the Crystallography Open Database"}, "values": {"is_altermagnet": false, "largest_spin_moment_within_a_sphere_μB": 1.79, "best_other_order_less_best_altermagnet_meV_per_magnetic_atom": -0.8}, "ground_state": {"method": "r²SCAN+U", "program": "dft", "energy_above_hull_meV_per_atom": 0, "magnetic_order": "antiferromagnetic", "kind_of_order_is_decided_in_this_method": false}, "notes_on_the_results": {"notes": ["In the calculated order, spins are opposed in all of the Mo–Mo pairs at 4.92 Å. The real crystal's pattern can be another.", "It isn't an altermagnet, since an inversion takes one spin's atoms to the other's, which makes the two spins' bands the same at every k-point. Of the orders that were searched, the best altermagnet lies 0.8 meV per Mo higher. That compares the best order of each sort on the structure and k-points of the search's rougher runs, and so leaves out what each gains by relaxing.", "The remaining notes are on the crystal's structure and ground state.", "The magnetic order is undecided, since the lowest states are too close to rank with confidence.", "The gap depends on the order: in r²SCAN+U and on the same k-points, another state, with a net moment of 1.5 μB per formula unit, has a gap that is 0.11 eV narrower."]}}